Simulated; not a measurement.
{"formula": "BiThTe", "space_group": "P4/nmm", "property": "band gap", "method": {"name": "HSE06, without phonons or spin–orbit coupling, but for the values that name the coupling", "program": "dft", "known_error": "In our tests HSE06 closed several narrow gaps, of up to 0.3 eV, and an optical one of 0.75 eV. A zero can also be false where the real crystal has a lower symmetry."}, "notes": ["The calculation keeps the crystal's symmetry, so it could miss a gap that needs orbitals or charges to order, or atoms to pair."], "values": {"band_gap_eV": 0.0, "band_gap_with_spin_orbit_eV": 0.0}, "structure": {"origin_choice": 2, "cell": {"a": 4.504, "c": 9.191}, "sites": [["Bi", "2a", 0.75, 0.25, 0], ["Th", "2c", 0.25, 0.25, 0.274], ["Te", "2c", 0.25, 0.25, 0.6317]], "relaxed_in": "r²SCAN+rVV10", "starting_structure": "a calculated one from the Materials Project"}, "ground_state": {"method": "r²SCAN+rVV10", "program": "dft", "energy_above_hull_meV_per_atom": 0, "band_gap_eV": 0.0, "band_gap_with_spin_orbit_eV": 0.0, "magnetic_order": "none"}, "notes_on_the_results": {"notes": ["When HSE06 is made self-consistent with spin–orbit coupling, there is still no gap."]}, "run_times": {"this_property": ["HSE06 single point with band energies (6 atoms, 72 k-points, bands at 4 k-points): 72 s on 16 vCPUs (AMD EPYC).", "r²SCAN+SOC single point with band energies (6 atoms, 144 k-points, with a search for the band edges over many further k-points): 17 s on 16 vCPUs (AMD EPYC).", "HSE06+SOC single point with band energies (6 atoms, 72 k-points, bands at 3 k-points): 6.8 min on 16 vCPUs (AMD EPYC).", "r²SCAN single point, 2 runs (6 atoms): 6 s (75 k-points) and 13 s (486 k-points) on 4 vCPUs (AMD EPYC).", "r²SCAN single point with band energies (6 atoms, 216 k-points, bands at 126 k-points): 13 s on 4 vCPUs (AMD EPYC).", "Together these used 2.2 vCPU-hours."]}}